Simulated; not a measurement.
{"formula": "BiTeO4", "space_group": "C2", "property": "elastic stiffness", "method": {"name": "r²SCAN, from the stresses under strains of about 1% with the atoms relaxed, at 0 K", "program": "dft", "known_error": "In our tests of r²SCAN on semiconductors and insulators without moments, the bulk modulus was typically 6% from the measured one (167 crystals), and the shear modulus 4%, mostly too high (57)."}, "notes": ["The constants are the independent ones, in Voigt's notation, with x along a and y in the plane of a and b.", "The first three moduli are a polycrystal's, as Hill's means of Reuss's and Voigt's bounds, and they give the sound speeds and the Debye temperature. The hydrostatic bulk modulus is a single crystal's, in the limit of zero pressure. The minimum conductivity is Cahill's estimate of what vibrations alone would carry in the same solid fully disordered, at high temperature, and isn't the crystal's.", "An elastically stable crystal can still have unstable vibrations.", "The values leave out spin–orbit coupling.", "The remaining notes are on the crystal's structure and ground state.", "With spin–orbit coupling a gap in r²SCAN is usually too narrow, so it needn't be nearer the real one than the gap without."], "values": {"bulk_modulus_GPa": 81.7, "shear_modulus_GPa": 37.4, "young_modulus_GPa": 97.4, "poisson_ratio": 0.3, "elastically_stable": true, "elastic_constants_GPa": {"C11": 160, "C12": 44.1, "C13": 82.7, "C22": 108, "C23": 56.7, "C33": 120, "C44": 46.1, "C55": 49.0, "C66": 34.9, "C15": -4.8, "C25": -6.2, "C35": 8.0, "C46": 3.9}, "density_g_per_cm3": 7.92, "hydrostatic_bulk_modulus_GPa": 79.7, "bulk_modulus_bounds_GPa": [79.7, 83.8], "shear_modulus_bounds_GPa": [35.3, 39.6], "universal_anisotropy_index": 0.66, "bulk_over_shear_modulus": 2.18, "young_moduli_along_x_y_z_GPa": [100, 78.6, 61.8], "linear_compressibilities_along_x_y_z_per_TPa": [2.76, 6.42, 3.38], "longitudinal_sound_speed_km_per_s": 4.08, "transverse_sound_speed_km_per_s": 2.17, "mean_sound_speed_km_per_s": 2.43, "debye_temperature_K": 300, "minimum_lattice_thermal_conductivity_W_per_m_K": 0.81}, "structure": {"cell": {"a": 12.788, "b": 5.608, "c": 10.306, "beta": 114.56}, "sites": [["Bi", "2a", 0, 0, 0], ["Bi", "2b", 0, 0.0673, 0.5], ["Bi", "4c", 0.2251, 0.5085, 0.0986], ["Te", "4c", -0.0006, 0.552, 0.2493], ["Te", "4c", 0.2328, 0.6301, 0.6354], ["O", "4c", 0.0685, 0.767, 0.4058], ["O", "4c", 0.0784, 0.331, 0.9065], ["O", "4c", 0.1003, 0.6675, 0.1662], ["O", "4c", 0.0989, 0.3019, 0.3584], ["O", "4c", 0.1033, 0.7924, 0.874], ["O", "4c", 0.111, 0.4527, 0.6699], ["O", "4c", 0.1833, 0.9416, 0.6541], ["O", "4c", 0.1849, 0.148, 0.1585]], "relaxed_in": "r²SCAN", "starting_structure": "a calculated one from the Alexandria database"}, "ground_state": {"method": "r²SCAN", "program": "dft", "energy_above_hull_meV_per_atom": 0, "magnetic_order": "none"}, "notes_on_the_results": {"notes": ["The remaining notes are on the crystal's structure and ground state.", "Without spin–orbit coupling, a wide gap in r²SCAN of an oxide of Bi is typically within about 10% of the measured edge of absorption."]}, "run_times": {"this_property": ["r²SCAN relaxation in a fixed cell for the elastic constants, 9 runs (24 atoms, 60 k-points): from 35 s (5 steps) to 79 s (8 steps) on 16 vCPUs, summing to 9.4 min."]}}